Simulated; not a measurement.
{"formula": "Ru4InSn6", "space_group": "I-42m", "property": "relaxed structure and formation energy", "method": {"name": "r²SCAN", "program": "dft", "known_error": "On alloys and other crystals with few anions or none in our tests, it missed measured formation enthalpies by 0.05 eV per atom and volumes by 1.5% on average. Its competing phases and elements may have used any of our builds. Put on one zero, their energies agreed within 0.13 meV per atom in nine of ten, but about one magnetic run in fifty ended in another state."}, "notes": ["A learned potential took the relaxation's first steps, and DFT finished it. No distortion of lower symmetry was looked for, except any that an order of spins or orbitals brings, so the crystal may be unstable against one.", "The values with spin–orbit coupling rest on a further run, with no atom moved. All the others leave it out.", "The hull is built from a list of measured and predicted phases of these elements, in the same method. Most of those were relaxed by a learned potential and then loosely by DFT, which in a few left the potential's cell as it was.", "In our tests the cohesive energies of 22 transition metals missed by 0.4 eV per atom on average, and a compound carries its elements' errors in proportion.", "The states at the Fermi level are averaged over about 0.1 eV.", "A label such as Sn1 counts that element's sites, in the structure's order.", "The formation energy is relative to hcp Ru, tetragonal In and grey Sn.", "Our list of phases has no other structure of this formula, so none was compared.", "r²SCAN puts grey tin, the reference for Sn, about 0.1 eV per atom too far below white tin, the metal (against the real difference in Mehl et al., arXiv:2010.07168). So a metal's formation energy can be about 0.1 eV too high for each Sn atom, as our fit to measured intermetallics also finds, with a wide scatter. That changes its energy above the hull only where elemental Sn is a competing phase."], "values": {"formation_energy_eV_per_atom": -0.099, "energy_above_hull_meV_per_atom": 66, "cohesive_energy_eV_per_atom": 4.39, "band_gap_eV": 0.0, "states_at_fermi_level_per_eV_per_atom": 0.56, "unenhanced_sommerfeld_coefficient_mJ_per_K2_per_mol_of_atoms": 1.31, "density_g_per_cm3": 8.91, "volume_Å3_per_atom": 20.87, "magnetic_order": "none", "formation_energy_with_spin_orbit_eV_per_atom": -0.096, "band_gap_with_spin_orbit_eV": 0.0, "states_at_fermi_level_with_spin_orbit_per_eV_per_atom": 0.56, "dimensions_of_bonding": 3, "is_polar": false, "nearest_neighbours_Å": {"Ru–Sn": 2.59, "Ru–In": 3.16}, "neighbours": {"Ru": "6 Sn at 2.59 to 2.88 Å, 2 Ru at 2.89 Å and 1 In at 3.16 Å", "In": "4 Ru at 3.16 Å and 8 Sn (4 at 3.35 and 4 at 3.38 Å)", "Sn1": "4 Ru at 2.60 Å, 4 Sn at 3.27 Å and 2 In at 3.38 Å", "Sn2": "4 Ru (1 at 2.59, 2 at 2.70 and 1 at 2.88 Å), 3 Sn (1 at 3.25 and 2 at 3.27 Å) and 1 In at 3.35 Å"}, "lowest_mixture_of_other_formulas": [{"formula": "Ru2Sn3", "space_group": "P-4c2", "share_of_atoms": 0.697, "formation_energy_eV_per_atom": -0.151, "structure_is_from": "the Materials Project"}, {"formula": "Ru3Sn7", "space_group": "Im-3m", "share_of_atoms": 0.182, "formation_energy_eV_per_atom": -0.166, "structure_is_from": "the Materials Project"}, {"formula": "RuIn3", "space_group": "P4_2/mnm", "share_of_atoms": 0.121, "formation_energy_eV_per_atom": -0.243, "structure_is_from": "the Materials Project"}], "energy_above_that_mixture_meV_per_atom": 66}, "structure": {"cell": {"a": 6.76, "c": 10.048}, "sites": [["Ru", "8i", 0.1794, 0.1794, 0.4221], ["In", "2a", 0, 0, 0], ["Sn", "4c", 0, 0.5, 0], ["Sn", "8i", 0.1698, 0.1698, 0.7085]], "relaxed_in": "r²SCAN", "before_relaxation": {"source": "a calculated one from the Alexandria database", "space_group": "I-42m", "cell": {"a": 6.808, "c": 10.146}, "sites": [["Ru", "8i", 0.1771, 0.1771, 0.4217], ["In", "2a", 0, 0, 0], ["Sn", "4c", 0, 0.5, 0], ["Sn", "8i", 0.1718, 0.1718, 0.7092]]}}, "notes_on_the_results": {"notes": ["No lower state came from starting with parallel or opposed spins."]}, "run_times": {"relaxation_and_ground_state": ["The learned potential PET-MAD, first guess at the structure, which DFT may not use (11 atoms): 10 s on 4 vCPUs (AMD EPYC).", "r²SCAN single point, 7 runs (11 atoms): from 17 s (144 k-points, light settings) to 42 s (432 k-points) on 4 vCPUs, summing to 3.2 min.", "r²SCAN single point, 4 runs (spin-polarised, light settings): from 8 s to 23 s (both of those: 22 atoms, 72 k-points) on 16 vCPUs (AMD EPYC), summing to 61 s.", "r²SCAN relaxation (11 atoms, 200 k-points, 6 steps): 15 s on 16 vCPUs (AMD EPYC).", "r²SCAN single point with band energies (11 atoms, 200 k-points, bands at 106 k-points): 10 s on 16 vCPUs (AMD EPYC).", "r²SCAN single point with density of states (11 atoms, 75 k-points, 600-point k-mesh for the density of states): 16 s on 4 vCPUs (AMD EPYC).", "r²SCAN+SOC single point with density of states (11 atoms, 75 k-points, 600-point k-mesh for the density of states): 32 s on 16 vCPUs (AMD EPYC).", "Together these used 46 vCPU-minutes."]}}